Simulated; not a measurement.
{"formula": "Ti6Rh7Al16", "space_group": "Fm-3m", "property": "phonon-limited electrical resistivity", "method": {"name": "An attempt at harmonic phonons and their coupling to each spin's electrons by linear response in PBEsol, without spin–orbit coupling", "program": "dft", "known_error": "It leaves out magnons and disorder of the spins, and in our tests it gave 0.24 to 0.79 times the measured resistivities of seven magnets that are ordered at 300 K, and Fe's current a polarisation of 21%, against 77% measured in a film (arXiv:2412.20531)."}, "notes": ["It's in PBEsol since we don't run r²SCAN's linear response on magnets."], "caution": "The crystal's structure or ground state is in some doubt; see the notes after the results.", "structure": {"cell": {"a": 12.044}, "sites": [["Ti", "24e", 0.321, 0, 0], ["Rh", "4a", 0, 0, 0], ["Rh", "24d", 0, 0.25, 0.25], ["Al", "32f", 0.1199, 0.1199, 0.1199], ["Al", "32f", 0.341, 0.341, 0.341]], "relaxed_in": "r²SCAN", "starting_structure": "a calculated one from the Materials Project"}, "values": {"resistivity_300K_microohm_cm": null}, "ground_state": {"method": "r²SCAN", "program": "dft", "energy_above_hull_meV_per_atom": 19, "magnetic_order": "ferromagnetic", "kind_of_order_is_decided_in_this_method": false}, "notes_on_the_results": {"notes": ["No value is given. PBEsol loses its moments, so the response would be of another state than the ground state's. Either state may be the real one.", "The remaining notes are on the crystal's structure and ground state.", "The magnetic order is undecided, since the lowest states are too close to rank with confidence. DFT often gives a metal weak moments that the real one lacks, so this one's may not be real."]}, "run_times": {"this_property": ["PBEsol single point, 2 runs (29 atoms): 10 s (3×3×3 k-mesh, spin-polarised) and 39 s (6×6×6 k-mesh) on 4 vCPUs.", "PBEsol single point (29 atoms, 6×6×6 k-mesh, spin-polarised): 9 s on 16 vCPUs (AMD EPYC).", "PBEsol relaxation (29 atoms, 5×5×5 k-mesh, 4 steps): 18 s on 16 vCPUs (Intel Xeon).", "Together these used 10 vCPU-minutes."]}}